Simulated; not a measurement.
{"property": "core-level binding energies and their shifts (XPS)", "surface": "hydroxylated hexagonal La₂O₃(0001), with 10.0 OH per nm²", "species": "What this step leaves on the surface.", "step": "First ligand exchange, on hydroxylated hexagonal La₂O₃(0001), with 10.0 OH per nm²: AlMe₂Cl monomer binds at O–H and loses Me as CH₄", "equation": "O–H* + AlMe₂Cl → O–AlMeCl* + CH₄", "notation": "A star marks what is bound to the surface. Me is methyl. AlMe₂Cl arrives as a monomer. Such compounds can form dimers or chains, and the energies leave out what it takes to part those.", "molecules": ["AlMe₂Cl, chlorodimethylaluminium (DMAC)", "CH₄, methane"], "structure_from": "r²SCAN+rVV10 in our DFT code relaxed it, after a search with a learned potential. In that functional the step's energy is -3.73 eV, where a negative one is downhill. That doesn't show that the step occurs, and the product may have lower forms.", "series": ["Core levels after a step on several surfaces: AlMe₂Cl monomer binds at X–H and loses Me as CH₄, changing the surface", "Core levels after a step on hydroxylated hexagonal La₂O₃(0001), with 10.0 OH per nm²: a precursor of Al binds at O–H and loses Me as CH₄, changing the rest of the precursor", "Core levels after a step on hydroxylated hexagonal La₂O₃(0001), with 10.0 OH per nm²: AlMe₂Cl monomer loses one Me after another, the first as it arrives from the gas, changing the number of ligands already lost"], "slab": "The slab was cut from the bulk crystal, with 2 layers of five planes, of which the lowest is held. Water was split on it, at places that were sought with the learned potential PET-MAD and ranked in r²SCAN+rVV10. Its top layer is an oxyhydroxide, with one OH in twelve buried. Its back is bare and relaxed. Here its cell has 60 O, 36 La, 14 H, Al, C and Cl in all, on 1.20 nm², which makes 0.83 of the added species per nm². The ending has many forms. This is the lowest that a search found in this cell, and an adsorbate may bring about a lower one. The clean face is metastable, as a rearranged form of a slab of 108 atoms lies about 0.2 eV lower in r²SCAN+rVV10.", "definition": "A binding energy is the energy that takes one electron out of that atom's core shell, with the other electrons relaxed and the nuclei held, as in the main line of an X-ray photoelectron spectrum (XPS). It counts from the clean face's vacuum level, with the substrate's own lines held where they are on the clean face, as spectra are aligned in practice. A measured spectrum counts from the sample's Fermi level, and so lies several eV lower, so it's the distances between the lines here, the substrate's included, that compare with one. A shift is this line less the other, so that a positive one is a higher binding energy. Its initial-state part is the change in the depth of the shell's Kohn–Sham level without a hole, and its final-state part is the rest, which is negative where the hole is better screened. Satellites, multiplets and vibrations are left out.", "method": "Plane-wave PAW DFT in VASP 6.6.1, in r²SCAN, HSE06 and PBEsol, all on that one structure, with a cutoff of 450 eV, real-space projectors, Gaussian smearing of 0.05 eV, the Γ point, and the Coulomb kernel cut off across the vacuum. The PAW files are O, La, H, Al_GW, C and Cl_GW. Each energy is the difference of two self-consistent total energies, with and without the hole (ΔSCF). The hole is spherical and has no spin, and the rest of the core is frozen. The runs have no spin. The electron leaves the slab. Our own classical correction turns the thin slab, with a hole in every cell, into a thick solid with one hole. It treats the hole as a charge in a layered dielectric (after Komsa and Pasquarello, Phys. Rev. Lett. 110, 095505, 2013), whose permittivity is the slab's own answer to a field in r²SCAN. With a hole the bands' fillings are held, with few or no empty bands, so VASP's warnings of too few bands and of their order are expected. The energy is minimised until a step gains under 3 meV, or for at most 16 steps (twice, if those still gain over 30), in PBEsol from the ground state's orbitals, and then in each other functional from the last one's. That aims at the state which grows out of the ground state, though where the hole pulls an empty level down, electrons can drift into it. Charges are Bader's, from critic2, and count the hole's own. They're only a rough guide to a shift, since a hole makes its atom's basin swell, and the border between two atoms of one element moves easily. So a species' gain of Bader electrons overstates what the hole draws from the slab, most of all where its atom is bonded to the surface. A bond here is a distance within about 0.4 Å of the sum of two covalent radii. For H that is 0.3 Å, so a line's fragment may be named without an H that bridges to the surface.", "scale": "The calculation gives only differences, so each functional is made to match one measured line of each element, which no shift depends on: Al 2p3/2 at 72.7 eV from the Fermi level in aluminium (as given by Preobrajenski et al., 2021), with HSE06 made to match r²SCAN on AlCl3 gas instead; Cl 2p3/2 at 207.39 eV in HCl gas (as given by Beach, 1985); C 1s at 290.84 eV in CH4 gas (as given by Wang and Chong, 2025); O 1s at 539.9 eV in H2O gas (as given by Ozaki et al., 2016). ", "known_errors": "Our lab check was on OH, water and small molecules on oxides, half of them on TiO₂. r²SCAN missed 14 measured shifts between two lines of one element in one sample by 0.30 eV on average, or 11% of their mean size (HSE06 by 0.31 eV and PBEsol by 0.29 eV), and by 1.1 at most, and had the right sign in 14 of the 14 of 0.2 eV or more. It missed 4 distances between lines of unlike elements by 0.34 eV on average, or 0.16% (HSE06 by 0.26 eV and PBEsol by 0.53 eV), and by 0.5 at most. That met our own marks. It had no case like this one, with such a species on this sort of substrate, so these values' errors may be larger. The scale of Al is set in a metallic crystal, and carries over to other materials less well. On such scales r²SCAN's binding energies of gases were off from measurements by -0.1 to +0.1 eV for Sn, -1.2 to -0.3 eV for Ti, -1.1 to -0.3 eV for Cr, +0.3 to +0.4 eV for Fe and +0.2 to +0.9 eV for Co (at most 0.3%), and no other element was tested. A distance between such a line and another element's has that error too, and shifts between like compounds should be surer. On the molecules by which we chose the PAW files, r²SCAN's shifts differed on average from those of all-electron PySCF, whose whole core relaxes, by 0.15 eV for Al (6%; 6 molecules; 0.09 eV in the final-state part alone), 0.09 eV for Cl (3%; 7 molecules; 0.03 eV in the final-state part alone), 0.05 eV for C (1%; 10 molecules; 0.03 eV in the final-state part alone) and 0.03 eV for O (2%; 8 molecules; 0.05 eV in the final-state part alone). In tests on a few insulators and semiconductors, a line moved by 0.03 eV on average and 0.16 at most with the holes twice as far apart, at the same coverage (21 holes, in PBEsol); by 0.03 eV on average and 0.10 at most with a thicker slab (9 holes, in PBEsol); by 0.01 eV on average and 0.08 at most with a finer k-mesh (15 holes, in PBEsol); by 0.03 eV on average and 0.13 at most with a cutoff of 600 eV and exact projectors (9 holes, in r²SCAN). Between our thin slabs of one compound, the distance of the substrate's own lines from each other varies by up to about 0.4 eV (0.7 in SrTiO₃). No shift of a surface species from a free molecule was checked against measurements, and such a one also has the error of the face's vacuum level. The lines are for this coverage, and include the field of the species in the other cells. In three PBEsol tests outside metals, a quarter of the coverage moved a line by 0.14 to 0.37 eV, or 14 to 27% of the species' change to the vacuum level. A line also depends on its structure: bonds 0.02 Å shorter moved one molecule's Hf 4f by 0.22 eV.", "not_calculated": "La's line, which charge transfer splits in two.", "substrate": {"about": "Its own lines are of a hole on one atom near the clean slab's middle, which is only 6 Å under its outermost atoms, moved by their initial-state shifts to the mean of that element's atoms there.", "doubt": "The energy of the hole in O was slow to settle, so such a line, and the shifts from it, are less sure.", "binding_energy_eV": {"O 1s": {"r²SCAN": 532.08, "HSE06": 532.0, "PBEsol": 532.34}}, "standard_deviation_of_those_atoms'_levels_in_r²SCAN_eV": {"O": 0.11}, "electronic_permittivity_in_the_slab's_middle_in_r²SCAN": 4.2, "change_of_the_vacuum_level_from_the_clean_face's_in_r²SCAN_eV": 0.78}, "lines": [{"line": "Al 2p3/2", "atom": "Al1", "which_is": "Al in CH3AlCl, bonded to C and Cl, and to 2 O of the surface", "atoms_like_it_with_itself": 1, "bond_lengths_ang": {"C": [1.97], "Cl": [2.21], "surface O": [1.75, 1.79]}, "height_over_the_clean_face's_outermost_heavy_atom_ang": 0.9, "doubt": "Its energy was slow to settle, as La₂O₃'s is without a hole too, and so is a little less sure.", "binding_energy_eV": {"r²SCAN": 77.19, "HSE06": 77.15, "PBEsol": 77.04}, "shifts": [{"from": "free AlMe2Cl's Al bonded to 2 C and Cl", "eV": {"r²SCAN": -3.26, "HSE06": -3.29, "PBEsol": -3.33}, "initial-state_part_in_r²SCAN_eV": -1.99, "final-state_part_in_r²SCAN_eV": -1.27}], "in_r²SCAN": {"bader_charge_without_and_with_the_hole_e": [2.39, 2.64], "species'_gain_of_bader_electrons_with_the_hole": 0.32, "correction_for_the_hole's_images_already_included_eV": 3.2}}, {"line": "Cl 2p3/2", "atom": "Cl2", "which_is": "Cl in CH3AlCl, bonded to Al, and to La of the surface", "atoms_like_it_with_itself": 1, "bond_lengths_ang": {"Al": [2.21], "surface La": [3.47]}, "hydrogen_bonds": ["accepted from O, 2.59 Å from the H", "accepted from O, 2.32 Å from the H"], "height_over_the_clean_face's_outermost_heavy_atom_ang": 1.7, "doubt": "Its energy was slow to settle, as La₂O₃'s is without a hole too, and so is a little less sure.", "binding_energy_eV": {"r²SCAN": 202.97, "HSE06": 202.95, "PBEsol": 202.97}, "shifts": [{"from": "free AlMe2Cl's Cl bonded to Al", "eV": {"r²SCAN": -2.38, "HSE06": -2.37, "PBEsol": -2.4}, "initial-state_part_in_r²SCAN_eV": -1.13, "final-state_part_in_r²SCAN_eV": -1.25}], "in_r²SCAN": {"bader_charge_without_and_with_the_hole_e": [-0.84, -0.02], "species'_gain_of_bader_electrons_with_the_hole": 0.15, "correction_for_the_hole's_images_already_included_eV": 3.29}}, {"line": "C 1s", "atom": "C3", "which_is": "C in CH3AlCl, bonded to 3 H and Al", "atoms_like_it_with_itself": 1, "bond_lengths_ang": {"H": [1.09, 1.1, 1.1], "Al": [1.97]}, "height_over_the_clean_face's_outermost_heavy_atom_ang": 2.3, "doubt": "Its energy was slow to settle, as La₂O₃'s is without a hole too, and so is a little less sure.", "binding_energy_eV": {"r²SCAN": 287.54, "HSE06": 287.59, "PBEsol": 287.62}, "shifts": [{"from": "free AlMe2Cl's C bonded to 3 H and Al", "eV": {"r²SCAN": -2.36, "HSE06": -2.35, "PBEsol": -2.37}, "initial-state_part_in_r²SCAN_eV": -1.36, "final-state_part_in_r²SCAN_eV": -1.0}], "in_r²SCAN": {"bader_charge_without_and_with_the_hole_e": [-0.68, -1.35], "species'_gain_of_bader_electrons_with_the_hole": 0.12, "correction_for_the_hole's_images_already_included_eV": 3.44}}, {"line": "O 1s", "atom": "O4", "which_is": "surface O bonded to H and 2 La, and to Al of the species", "atoms_like_it_with_itself": 1, "bond_lengths_ang": {"H": [0.98], "La": [2.6, 2.83], "species Al": [1.79]}, "hydrogen_bonds": ["donated to O, 1.86 Å from the H"], "height_over_the_clean_face's_outermost_heavy_atom_ang": 0.2, "doubt": "Its energy was slow to settle, as La₂O₃'s is without a hole too, and so is a little less sure.", "binding_energy_eV": {"r²SCAN": 535.21, "HSE06": 535.16, "PBEsol": 535.19}, "shifts": [{"from": "the substrate's own line", "eV": {"r²SCAN": 3.13, "HSE06": 3.16, "PBEsol": 2.85}, "initial-state_part_in_r²SCAN_eV": 1.6, "final-state_part_in_r²SCAN_eV": 1.53}], "in_r²SCAN": {"bader_charge_without_and_with_the_hole_e": [-1.49, -0.94], "correction_for_the_hole's_images_already_included_eV": 3.08}}, {"line": "O 1s", "atom": "O5", "which_is": "surface O bonded to 3 La, and to Al of the species", "atoms_like_it_with_itself": 1, "bond_lengths_ang": {"La": [2.45, 2.58, 2.67], "species Al": [1.75]}, "height_over_the_clean_face's_outermost_heavy_atom_ang": -0.7, "doubt": "Its energy was slow to settle, as La₂O₃'s is without a hole too, and so is a little less sure.", "binding_energy_eV": {"r²SCAN": 532.91, "HSE06": 532.86, "PBEsol": 533.06}, "shifts": [{"from": "the substrate's own line", "eV": {"r²SCAN": 0.82, "HSE06": 0.86, "PBEsol": 0.72}, "initial-state_part_in_r²SCAN_eV": 0.19, "final-state_part_in_r²SCAN_eV": 0.63}], "in_r²SCAN": {"bader_charge_without_and_with_the_hole_e": [-1.53, -0.9], "correction_for_the_hole's_images_already_included_eV": 2.99}}], "agreement_of_the_functionals": {"shifts_whose_sign_they_agree_on": 5, "shifts_whose_sign_they_disagree_on": 0, "their_mean_span": "0.11 eV, or 5% of the shifts' mean size"}, "clean_face's_top_atoms'_binding_energies_in_r²SCAN_eV": ["O bonded to H and 2 La, 0.0 Å deep: 534.17", "O bonded to H and 3 La, 0.3 Å deep: 534.66", "O bonded to 4 La, 2.4 Å deep: 532.16", "O bonded to 6 La, 3.3 Å deep: 531.82", "O bonded to 5 La, 3.2 Å deep: 531.90"], "structure": {"about": "In Å, with z along the outward normal. The atoms with lines are numbered, and the rest of the species and the slab's nearest atoms follow.", "cell_ang": [[11.786, 0.0, 0.0], [-5.893, 10.207, 0.0], [0.0, 0.0, 25.0]], "atoms": ["Al1 0.00 0.00 0.00", "Cl2 0.50 2.00 0.82", "C3 0.16 -1.31 1.46", "O4 -1.65 0.10 -0.71", "O5 0.85 -0.14 -1.52", "H 1.19 -1.65 1.62", "H -0.46 -2.20 1.33", "H -0.15 -0.85 2.40", "H -2.54 0.00 -0.32", "H 0.66 -2.71 -0.30", "H 0.67 4.06 -0.23", "La 0.69 2.04 -2.65", "La 2.64 -1.64 -2.63", "H -1.34 2.90 -0.76", "La -1.12 -1.56 -2.63", "O -4.32 0.17 -0.85", "La -3.17 1.47 -2.66", "O 0.70 -2.96 -1.23", "H -3.16 -2.30 -0.29", "O -1.53 3.02 -1.70", "O 0.78 4.47 -1.09", "O -3.12 -2.64 -1.19", "O 2.65 0.38 -4.15", "O -0.95 0.89 -3.99", "O -3.20 -0.82 -3.41", "H -4.95 0.61 -0.27", "O 0.85 -2.29 -4.14", "O 4.41 -0.07 -1.53"]}, "run_times": ["the ground state of a slab in VASP, in PBEsol and then r²SCAN and then HSE06, with its answer to a field (113 atoms): 5,031 s on 16 vCPUs (Intel Xeon).", "a core hole of a slab in VASP, in PBEsol and then r²SCAN and then HSE06, 5 runs (113 atoms): 1,988 to 3,201 s each on 16 vCPUs (AMD EPYC, Intel Xeon)."]}